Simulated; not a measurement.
{"formula": "Ag2GeSe2S", "space_group": "Cmc2_1", "property": "dielectric response", "method": {"name": "r²SCAN perturbation theory for the field, and r²SCAN+rVV10 finite displacements for the vibrations, at 0 K", "program": "our DFT code", "known_error": "In our tests against measurements, in r²SCAN, electronic permittivities over 5, in transition metals' compounds, were typically 16% too high (12 crystals), and static ones under 20 in those compounds were 13% off (10, mostly measured at room temperature)."}, "notes": ["In our tests on crystals that have gaps under 1.5 eV and no Pb or Bi, the electronic permittivity was up to 40% off.", "The indices and the reflectance, at normal incidence, hold well below the gap and above the vibrations, and the polarisability is by Clausius and Mossotti's relation. A single permittivity is a mean over directions, and the single index and the reflectance follow from the mean electronic permittivity. The principal indices are listed lowest first, and the birefringence is their spread.", "Tensors have x along a and y in the plane of a and b, and a Born tensor is that of the atom at its site's listed position, with a row for each direction of the field.", "The listed frequencies are harmonic, at Γ and transverse, with each degenerate set given once. Stability away from Γ wasn't calculated.", "The static permittivity is for a cell that keeps its shape, so it leaves out any part from a piezoelectric strain.", "The remaining notes are on the crystal's structure and ground state.", "r²SCAN+rVV10 puts Cu's and Ag's filled d levels too high, so such a compound's gap is typically 0.6 to 1.1 eV too narrow, and can close."], "caution": "Some of these results are doubtful; see the notes after them.", "structure": {"cell": {"a": 12.096, "b": 7.22, "c": 6.564}, "sites": [["Ag", "8b", 0.1376, 0.1498, 0], ["Ge", "4a", 0, 0.3439, 0.475], ["Se", "8b", 0.1633, 0.1955, 0.3924], ["S", "4a", 0, 0.3657, 0.8344]], "relaxed_in": "r²SCAN+rVV10", "starting_structure": "a calculated one from the Alexandria database"}, "values": {"static_permittivity": 11.8, "electronic_permittivity": 8.58, "ionic_permittivity": 3.24, "refractive_index": 2.93, "principal_refractive_indices": [2.876, 2.877, 3.032], "birefringence": 0.156, "reflectance_below_the_gap": 0.241, "electronic_polarisability_Å3_per_formula_unit": 24.5, "static_permittivity_tensor": [[11.4, 0, 0], [0, 10.8, 0], [0, 0, 13.2]], "electronic_permittivity_tensor": [[8.27, 0, 0], [0, 8.28, 0], [0, 0, 9.19]], "born_charges_e": [{"site": "Ag", "mean": 1.13, "tensor": [[1.15, 0.06, -0.05], [0.16, 1.1, 0.04], [-0.17, 0.17, 1.14]]}, {"site": "Ge", "mean": 3.04, "tensor": [[2.8, 0, 0], [0, 2.94, 0.51], [0, -0.4, 3.38]]}, {"site": "Se", "mean": -1.59, "tensor": [[-2.08, 0.35, 0.24], [0.52, -1.43, -0.19], [0.21, -0.07, -1.27]]}, {"site": "S", "mean": -2.12, "tensor": [[-0.93, 0, 0], [0, -2.28, -1.4], [0, -1.31, -3.14]]}], "infrared_active_frequencies_cm-1": [27, 37, 40, 46, 58, 58, 75, 95, 112, 138, 143, 151, 154, 162, 167, 167, 176, 199, 243, 249, 285, 292, 305, 326, 340], "permittivity_that_each_adds": [0.11, 0.0, 0.06, 0.03, 0.05, 0.06, 0.61, 0.0, 0.04, 0.01, 0.02, 0.55, 0.23, 0.0, 0.02, 0.04, 0.0, 0.13, 0.09, 0.01, 0.41, 0.04, 0.24, 0.18, 0.28], "other_optical_frequencies_cm-1": [21, 38, 67, 93, 140, 159, 196, 307], "highest_polar_longitudinal_frequency_cm-1": 358}, "ground_state": {"method": "r²SCAN+rVV10", "program": "our DFT code", "energy_above_hull_meV_per_atom": 31, "magnetic_order": "none"}, "repeats": [{"of": "the dielectric response", "report": ["The electronic permittivity wasn't repeated. In r²SCAN+rVV10 the least direct gap is only 0.76 eV, and under 1 eV VASP's response needs more k-points than we give it time for. The repeat of the ions' part gave nothing.", "The Born charges weren't repeated either, so only the lowest and highest transverse frequencies count as repeated.", "VASP calculated the vibrations at Γ from displacements in r²SCAN+rVV10, for the crystal as our DFT code relaxed it.", "Optical vibrations at Γ run from 20 to 341 cm⁻¹, and number 33. The lowest one's kinetic energy is 79% Ag and 19% Se, and the highest one's 73% S and 26% Ge. In a polar crystal these are the transverse frequencies."], "run_times": {"this_calculation": ["Our DFT code, r²SCAN+rVV10 finite-difference Γ-point phonons with their ground state (12 atoms, 576 k-points): 19 min on 16 vCPUs (Intel Xeon)."]}}], "notes_on_the_results": {"notes": ["The least direct gap is only 0.76 eV in r²SCAN+rVV10, whose gaps are usually too narrow, so the electronic permittivity and the figures that grow with it may be too large. In our tests r²SCAN's ε∞ was 7% above measurement in GaAs, but 29% in Cu₂O, whose band edge has d states.", "Of the 3.24 that the ions add to the mean permittivity, 0.62 comes from the vibration at 75 cm⁻¹ (kinetic energy 73% Ag and 15% Se), 0.55 from that at 151 cm⁻¹ (65% Se, 23% Ag and 11% Ge) and 0.41 from that at 285 cm⁻¹ (56% S, 31% Ge and 12% Se). The lowest vibration that adds 0.1 or more is at 27 cm⁻¹ (66% Ag and 27% Se), and adds 0.11. The polar vibrations' mean frequency, weighted by what each adds and taken over inverse squares, is 89 cm⁻¹.", "The lowest optical vibration's kinetic energy is 79% Ag and 19% Se, and the highest one's 74% S and 26% Ge."]}, "run_times": {"this_property": ["Our DFT code, r²SCAN+rVV10 finite-difference Γ-point phonons with their ground state (12 atoms, 120 k-points): 3.8 min on 16 vCPUs (AMD EPYC).", "Our DFT code, r²SCAN DFPT permittivity and Born charges with their ground state (12 atoms, 120 k-points, further k-points of its own for the field's response): 2.2 min on 16 vCPUs (AMD EPYC).", "Together these used 96 vCPU-minutes."]}}